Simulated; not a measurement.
{"formula": "GdBi2O4Cl", "space_group": "P4/mmm", "property": "band gap and magnetic moments under pressure", "method": {"name": "r²SCAN, from cells of slightly less and more volume with the shape and atoms relaxed, at 0 K", "program": "dft", "known_error": "In our tests of r²SCAN on nine mostly stiff crystals without moments, the gap's dE/d ln V was on average 1.0 eV from the measured one and its dE/dP 7 meV per GPa, though a soft crystal's error per GPa can be many times that, and those tests say nothing of a magnet's slopes."}, "notes": ["The slopes leave out spin–orbit coupling, which can change them.", "The remaining notes are on the crystal's structure and ground state.", "The gap in r²SCAN is typically 20 to 30% too narrow, by our tests.", "With spin–orbit coupling a gap in r²SCAN is usually too narrow, so it needn't be nearer the real one than the gap without.", "r²SCAN can choose the wrong magnetic order, or give one to a crystal that really has none."], "values": {"gap_slope_with_pressure_meV_per_GPa": -34.3, "gap_slope_with_log_volume_eV": 2.35, "least_direct_gap_slope_with_log_volume_eV": 2.35, "log_moment_slope_with_log_volume": 0.01, "hydrostatic_bulk_modulus_GPa": 68.5}, "structure": {"cell": {"a": 3.885, "c": 9.02}, "sites": [["Gd", "1a", 0, 0, 0], ["Bi", "2h", 0.5, 0.5, 0.2787], ["O", "4i", 0, 0.5, 0.157], ["Cl", "1b", 0, 0, 0.5]], "relaxed_in": "r²SCAN", "starting_structure": "a measured one from the Crystallography Open Database"}, "ground_state": {"method": "r²SCAN", "program": "dft", "energy_above_hull_meV_per_atom": 0, "band_gap_eV": 1.79, "band_gap_with_spin_orbit_eV": 1.63, "magnetic_order": "antiferromagnetic"}, "notes_on_the_results": {"notes": ["With 2% less and more volume (steps of 0.02 in ln V), and the shape and atoms relaxed, in the same magnetic order, the pressure changes by +1.45 and −1.29 GPa, which is a bulk modulus of 68.5 GPa. Each 1% of volume changes a by 0.18% and c by 0.64%.", "The r²SCAN gap changes by −47 meV when squeezed and by +47 meV when stretched, so dE/d ln V is 2.35 eV and dE/dP is −34.3 meV per GPa.", "The gap stays direct, so the least direct gap has nearly the same slope.", "The integral of the spin density's size, which is 0.88 μB per atom, changes by −0.02% when squeezed and by +0.02% when stretched, so d ln m/d ln V is 0.01."]}, "run_times": {"this_property": ["r²SCAN relaxation in a fixed cell, 5 runs (16 atoms, 147 k-points, spin-polarised): from 10 s (1 step) to 24 s (3 steps) on 16 vCPUs (AMD EPYC), summing to 89 s.", "r²SCAN single point with band energies, 3 runs (16 atoms, 147 k-points, bands at 20 k-points, spin-polarised): 10 to 12 s each on 16 vCPUs (AMD EPYC), summing to 33 s.", "Together these used 33 vCPU-minutes."]}}